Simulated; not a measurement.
{"formula": "La3Pt2Zn2Si4", "space_group": "Immm", "property": "plasma frequency and Fermi velocity", "method": {"name": "r²SCAN", "program": "The DFT code and BoltzTraP2 26.3.1", "known_error": "In our tests on 28 metals, its plasma frequencies missed the measured ones by 13% in the median and were mostly too high, most of all in the magnets Fe and FeSn, at 1.7 and 2.6 times the measured."}, "notes": ["BoltzTraP2 interpolated the bands from 3338 irreducible k-points. The sums over the Fermi surface are at 300 K, without spin–orbit coupling. The plasma frequency is Drude's, unscreened. All electrons are taken to have one mean free path λ, which isn't calculated. Correlations that make electrons heavier are left out."], "values": {"plasma_frequency_eV": 2.91, "rms_fermi_velocity_1e5_m_per_s": 4.1, "resistivity_times_mean_free_path_1e-16_ohm_m2": 26.2, "lowest_plasma_frequency_eV": 2.1, "highest_plasma_frequency_eV": 3.29, "resistivity_times_mean_free_path_along_best_axis_1e-16_ohm_m2": 17.9, "resistivity_times_mean_free_path_along_worst_axis_1e-16_ohm_m2": 49.0}, "structure": {"cell": {"a": 4.26, "b": 4.254, "c": 24.988}, "sites": [["La", "2a", 0, 0, 0], ["La", "4j", 0.5, 0, 0.3534], ["Pt", "4j", 0.5, 0, 0.0952], ["Zn", "4i", 0, 0, 0.2497], ["Si", "4i", 0, 0, 0.4513], ["Si", "4j", 0.5, 0, 0.1918]], "relaxed_in": "r²SCAN", "starting_structure": "a calculated one from the Open Quantum Materials Database"}, "ground_state": {"method": "r²SCAN", "program": "dft", "energy_above_hull_meV_per_atom": 10, "magnetic_order": "none"}, "notes_on_the_results": {"notes": ["The plasma frequency is 3.29 eV along a, 3.19 along b and 2.10 along c, with a root mean square of 2.91. On their own k-mesh, these sums have 0.40 states per eV and atom at the Fermi level.", "The resistivity times λ is 17.9 × 10⁻¹⁶ Ω m² along a, 26.4 along b and 49.0 along c, with a harmonic mean of 26.2."]}, "run_times": {"this_property": ["r²SCAN single point with band energies, 11 runs (11 atoms, 200 k-points): from 13 s (bands at 75 k-points) to 42 s (bands at 1,149 k-points) on 16 vCPUs (AMD EPYC), summing to 4.5 min.", "BoltzTraP2, band interpolation and Boltzmann transport, 4 runs (11 atoms, 7 bands): from 3 s (75 irreducible k-points) to 8 s (1,149 irreducible k-points) on 4 vCPUs (Intel Xeon), summing to 18 s.", "BoltzTraP2, band interpolation and Boltzmann transport (11 atoms, 7 bands, 3,338 irreducible k-points): 37 s on 32 vCPUs (Intel Xeon).", "Together these used 93 vCPU-minutes."]}}